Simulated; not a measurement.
{"formula": "Mg4SnSi", "space_group": "R-3m", "property": "electric field gradients and quadrupole couplings", "method": {"name": "r²SCAN", "program": "dft", "known_error": "In our tests on 74 crystals, 83 quadrupole couplings of various elements lay typically 10% from the measured ones, and within 25% four times in five, though small ones can be far off."}, "notes": ["The gradients are for atoms at rest. Vzz is the tensor's principal value of largest size. A coupling is the size of eQVzz/h, for the isotope's tabulated quadrupole moment Q (Stone, IAEA, INDC(NDS)-0833, 2021). A site's number counts its element's sites in the structure's order.", "Spin–orbit coupling is left out, which can move the gradients at and beside Sn. In our tests it moved some heavy elements' by next to nothing, and Bi's in Bi₂Se₃ by over half.", "The remaining notes are on the crystal's structure and ground state.", "With spin–orbit coupling a gap in r²SCAN is usually too narrow, so it needn't be nearer the real one than the gap without."], "caution": "The crystal's structure or ground state is in some doubt; see the notes after the results.", "values": {"sites": {"Mg1": {"Vzz_1e21_V_per_m2": 0.084, "asymmetry": 0.0, "Vzz_axis": "along c (towards a neighbouring Sn)", "isotope": "25Mg", "quadrupole_coupling_size_MHz": 0.403, "highest_NQR_line_MHz": 0.121}, "Mg2": {"Vzz_1e21_V_per_m2": -0.159, "asymmetry": 0.0, "Vzz_axis": "along c (towards a neighbouring Si)", "isotope": "25Mg", "quadrupole_coupling_size_MHz": 0.764, "highest_NQR_line_MHz": 0.229}, "Sn": {"Vzz_1e21_V_per_m2": 4.05, "asymmetry": 0.0}, "Si": {"Vzz_1e21_V_per_m2": -1.08, "asymmetry": 0.0}}}, "structure": {"cell": {"a": 4.636, "c": 22.674}, "sites": [["Mg", "6c", 0, 0, 0.1283], ["Mg", "6c", 0, 0, 0.3788], ["Sn", "3a", 0, 0, 0], ["Si", "3b", 0, 0, 0.5]], "relaxed_in": "r²SCAN", "starting_structure": "a calculated one from the Materials Project"}, "ground_state": {"method": "r²SCAN", "program": "dft", "energy_above_hull_meV_per_atom": 20, "magnetic_order": "none"}, "notes_on_the_results": {"notes": ["The remaining notes are on the crystal's structure and ground state.", "In r²SCAN, a gap as narrow as this crystal's is often half the real one, or less."]}, "run_times": {"this_property": ["r²SCAN single point with electric field gradients (6 atoms, 256 k-points): 7 s on 4 vCPUs (AMD EPYC)."]}}